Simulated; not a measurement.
{"material": "amorphous SiO₂/largely crystalline HfO₂ with an oxide layer of 75% P and 25% Po", "family": "dipole layers between amorphous silica and largely crystalline hafnia", "design": {"dopant": "P", "codopant": "Po", "share": 25}, "added_cations_1e14_per_cm2": {"P": 5.44, "Po": 1.81}, "method": "Learned potentials made this structure. NEP89 quenched the two films, and PET-MAD relaxed them, and then, with every mass set to 25 u, melted the middle of the stack at 5000 K, held it at 3200 K for 4.5 ps, cooled it to 1400 K in 9 ps and then to 100 K, and relaxed it. r²SCAN at 500 eV (PAW, Γ point, dipole correction) then relaxed it for up to 12 steps, towards 0.12 eV/Å. Atoms tagged 0 stayed where the potentials put them, and those tagged 2 moved as one body. The undoped stacks' and crystalline oxides' values were calculated beforehand in the DFT code, with the same PAW files. A threshold shift is the vacuum step of a blank, which is the same stack with a layer of HfO₂, less this stack's. In trials with P alone, no chain of bonds joined the silica to the hafnia in 3 of 16 cells. The shift of such a cell is that of two separate faces with the oxide between them, and not of a bonded gate stack.", "check_against_measurements": "This method missed its check: for six elements, differences between mean shifts were 0.32 V off, where 0.25 was allowed and predicting no change gives 0.44. That supports a large change's direction, and not its size. The other quantities are unchecked. No measured shift was compared for P. No measured shift was compared for Po.", "limits": "There is no silicon channel, gate metal or fixed charge, and the layer was put at the interface by hand. The potentials have no explicit long-range electrostatics. PET-MAD's energies favour large dipoles more than r²SCAN's do, so it probably exaggerates differences between layers. The slab's free faces can set its gap. The melt's height is fixed by an assumed volume for each oxide, which the added thickness mostly repeats.", "note": "This is one small glass. Its step scatters from glass to glass by 0.6 to 1.2 V, depending on the layer, so only the mean of many is a prediction. A state's shares are as the DFT code divides it among the atoms, and another division would give other shares.", "zero_of_the_shifts": "The blank only adds HfO₂ to HfO₂, which should shift nothing, yet its vacuum step lies 0.26 ± 0.05 V from that of the stack with no layer, for an unknown cause. So the zero of these shifts is unsure by about that much, and those from the blank were mostly more negative than the measured ones.", "threshold_shift_of_all_cells_V": {"mean": -1.216, "standard_error": 0.086, "cells": 121, "mean_from_the_stack_with_no_layer": -0.967}, "left_out_of_the_mean_because": "the gap was under 0.2 eV", "r2SCAN": {"vacuum_step_hafnia_less_silica_eV": -2.253, "slab_gap_eV": 0.021, "highest_filled_state_shares": {"O": 0.96, "Si": 0.04, "Hf": 0.0, "Po": 0.0, "P": 0.0}, "lowest_empty_state_shares": {"O": 0.45, "Si": 0.01, "Hf": 0.02, "Po": 0.51, "P": 0.01}, "threshold_shift_V": 1.486, "largest_force_left_eV_per_angstrom": 0.309, "dopants": {"P": {"effective_coordination_number": 3.78, "oxygen_bond_angstrom": 1.539, "share_of_its_oxygens_on_Si": 0.0, "share_of_its_oxygens_on_Hf": 0.55}, "Po": {"effective_coordination_number": 2.98, "oxygen_bond_angstrom": 2.035, "share_of_its_oxygens_on_Si": 0.43, "share_of_its_oxygens_on_Hf": 0.14}}, "Si_O_Si_bridges": 46, "oxygens_on_one_Si": 4, "O_O_bonds": 0}, "structure_from_the_learned_potentials": {"cell_angstrom": [10.5, 10.5, 30.0], "elements": "O Si Si O O Si Si O O Si O O O O O O Si Si O O O O O Si O O O O O Si O O Si Si Si O O O O O Si O Si O O Si O Si O O O O O O Si Si Si O Si O Si O O O O O Si Si Si O O O O O Hf O O O O O Hf O Hf O Hf O O O O Hf O O O O O Hf O Hf Hf O Hf O O Hf Hf O O O O Hf O O Hf O O Hf Hf O Hf Hf O Hf Hf O O O Hf O O O O Hf O Hf O O Hf Hf O O O O O O O Po O O O P P P P O O O O O O O O O O P P O O O O Po O", "tags": "100010010110110111110011000011111010011100101100100110011100101100100111222212212121221211222221122221211212112212211212111111212112211222111111111111111111111111111111111", "positions_angstrom": [[1.17, 3.486, 10.526], [0.858, 0.258, 6.451], [0.683, 7.931, 6.103], [0.767, 7.976, 7.734], [7.819, 2.176, 12.044], [5.648, 7.048, 6.358], [1.409, 3.101, 6.516], [2.766, 6.214, 15.416], [6.904, 7.275, 5.306], [3.726, 1.996, 11.91], [6.123, 10.414, 15.778], [8.52, 2.298, 7.979], [5.187, 2.678, 11.648], [5.973, 0.236, 11.698], [2.857, 6.079, 7.823], [4.209, 1.117, 13.269], [2.509, 6.22, 11.991], [6.467, 1.729, 11.29], [9.304, 7.051, 11.187], [1.904, 8.978, 10.092], [10.346, 3.455, 6.258], [1.143, 9.414, 5.569], [2.537, 2.806, 12.681], [9.4, 8.654, 10.975], [4.306, 6.373, 5.702], [8.108, 4.556, 6.757], [7.948, 8.412, 7.39], [8.141, 2.042, 5.506], [7.967, 9.222, 11.386], [6.9, 2.444, 8.42], [8.469, 3.33, 14.261], [2.247, 6.159, 10.384], [5.276, 6.647, 11.258], [8.178, 8.204, 5.77], [6.416, 9.37, 10.989], [1.36, 10.481, 7.974], [1.685, 6.778, 5.575], [3.092, 1.752, 10.387], [6.318, 9.346, 9.379], [2.115, 7.699, 12.479], [8.206, 0.493, 6.059], [6.148, 6.028, 7.506], [8.796, 3.297, 12.666], [6.993, 0.261, 7.154], [1.507, 5.125, 12.648], [1.606, 9.012, 11.692], [1.627, 2.932, 8.103], [8.802, 3.104, 6.582], [9.907, 9.198, 9.528], [5.395, 8.51, 7.087], [6.852, 3.969, 9.008], [6.753, 1.531, 9.738], [4.736, 6.445, 9.74], [9.749, 0.4, 6.573], [2.838, 5.842, 6.229], [2.37, 2.988, 9.537], [8.272, 5.856, 10.823], [6.757, 6.035, 11.392], [6.639, 9.308, 7.822], [1.596, 1.596, 5.883], [1.243, 3.615, 12.126], [2.412, 4.269, 5.943], [5.436, 8.231, 11.579], [5.752, 2.434, 7.33], [9.667, 7.594, 5.58], [8.064, 9.692, 5.064], [3.365, 5.708, 9.292], [0.899, 9.18, 8.824], [7.376, 5.182, 8.074], [8.315, 5.921, 9.19], [8.799, 4.567, 11.663], [3.537, 4.105, 9.424], [4.579, 6.629, 23.124], [4.249, 8.378, 24.935], [3.1, 10.129, 24.509], [7.058, 4.879, 24.889], [8.429, 5.03, 20.764], [9.502, 8.382, 24.932], [7.1, 10.132, 22.93], [1.996, 4.259, 16.859], [0.436, 1.379, 23.403], [3.56, 9.874, 19.708], [5.693, 4.878, 23.411], [3.74, 6.958, 20.026], [3.103, 3.128, 24.507], [1.805, 4.884, 24.885], [8.996, 7.141, 19.381], [7.106, 6.623, 22.928], [3.308, 2.654, 18.373], [1.814, 10.285, 20.687], [4.576, 3.129, 23.116], [4.575, 10.132, 23.125], [9.827, 6.632, 23.119], [1.804, 1.379, 24.875], [9.501, 4.884, 24.936], [7.44, 10.014, 20.886], [5.963, 1.245, 21.338], [8.356, 6.629, 24.512], [5.691, 1.381, 23.414], [9.499, 1.375, 24.931], [8.354, 3.13, 24.517], [4.223, 4.138, 15.786], [1.851, 3.133, 22.923], [4.79, 1.227, 19.701], [7.447, 3.151, 20.767], [7.106, 3.129, 22.931], [6.244, 6.657, 18.943], [9.827, 3.133, 23.127], [4.294, 9.047, 14.722], [1.834, 3.091, 20.855], [9.821, 10.129, 23.114], [7.06, 8.379, 24.881], [4.896, 8.436, 19.335], [1.851, 10.126, 22.922], [1.855, 6.628, 22.923], [1.893, 6.486, 20.68], [9.74, 5.093, 19.136], [4.245, 1.383, 24.935], [7.165, 6.349, 17.042], [3.103, 6.628, 24.51], [5.929, 5.145, 21.235], [9.662, 1.232, 18.996], [7.435, 6.804, 20.879], [0.975, 6.01, 19.052], [3.152, 1.552, 20.875], [6.101, 10.086, 19.381], [0.442, 4.883, 23.408], [8.417, 8.408, 21.453], [1.808, 8.381, 24.879], [0.656, 4.797, 21.294], [1.164, 8.376, 21.128], [8.354, 10.128, 24.511], [7.057, 1.383, 24.89], [4.825, 5.003, 19.51], [8.774, 5.362, 17.397], [4.247, 4.875, 24.93], [0.44, 8.382, 23.404], [5.689, 8.38, 23.411], [3.844, 5.714, 17.711], [9.033, 1.552, 17.064], [5.869, 8.3, 21.191], [0.887, 0.341, 19.07], [3.169, 4.566, 20.53], [8.413, 1.27, 20.67], [4.717, 8.834, 17.239], [2.912, 0.071, 14.34], [4.122, 6.006, 12.231], [6.277, 7.803, 15.572], [3.96, 1.154, 15.93], [5.761, 4.052, 16.081], [1.98, 2.894, 17.704], [5.414, 1.232, 16.326], [3.176, 5.265, 16.437], [1.443, 1.881, 16.714], [8.049, 8.143, 17.37], [8.833, 9.722, 19.138], [0.065, 8.418, 17.783], [8.91, 3.173, 19.286], [0.028, 9.191, 12.012], [5.631, 1.404, 17.77], [6.561, 5.08, 15.331], [2.373, 10.26, 12.353], [0.595, 1.457, 21.31], [9.229, 8.372, 18.367], [5.356, 8.938, 15.871], [6.082, 2.532, 15.636], [10.414, 2.905, 12.735], [6.042, 4.378, 17.546], [5.725, 3.135, 19.727], [9.965, 2.398, 15.491], [0.906, 3.15, 18.832]]}, "structure_after_r2SCAN": {"cell_angstrom": [10.5, 10.5, 30.0], "elements": "O Si Si O O Si Si O O Si O O O O O O Si Si O O O O O Si O O O O O Si O O Si Si Si O O O O O Si O Si O O Si O Si O O O O O O Si Si Si O Si O Si O O O O O Si Si Si O O O O O Hf O O O O O Hf O Hf O Hf O O O O Hf O O O O O Hf O Hf Hf O Hf O O Hf Hf O O O O Hf O O Hf O O Hf Hf O Hf Hf O Hf Hf O O O Hf O O O O Hf O Hf O O Hf Hf O O O O O O O Po O O O P P P P O O O O O O O O O O P P O O O O Po O", "tags": "100010010110110111110011000011111010011100101100100110011100101100100111222212212121221211222221122221211212112212211212111111212112211222111111111111111111111111111111111", "positions_angstrom": [[1.174, 3.583, 10.54], [0.858, 0.258, 6.451], [0.683, 7.931, 6.103], [0.767, 7.976, 7.734], [7.829, 2.258, 12.501], [5.648, 7.048, 6.358], [1.409, 3.101, 6.516], [2.588, 7.29, 15.301], [6.904, 7.275, 5.306], [3.847, 2.231, 11.774], [5.898, 11.439, 15.557], [8.52, 2.298, 7.979], [5.348, 2.81, 11.541], [6.085, 0.307, 11.765], [2.857, 6.079, 7.823], [4.191, 1.216, 13.014], [2.546, 6.394, 11.972], [6.648, 1.798, 11.466], [9.34, 7.01, 11.167], [1.873, 9.108, 10.14], [10.346, 3.455, 6.258], [1.143, 9.414, 5.569], [2.642, 3.02, 12.625], [9.394, 8.614, 10.95], [4.306, 6.373, 5.702], [8.108, 4.556, 6.757], [7.948, 8.412, 7.39], [8.141, 2.042, 5.506], [7.955, 9.157, 11.352], [6.969, 2.397, 8.599], [8.52, 4.036, 14.242], [2.261, 6.3, 10.372], [5.297, 6.742, 11.236], [8.178, 8.204, 5.77], [6.428, 9.448, 10.984], [1.36, 10.481, 7.974], [1.685, 6.778, 5.575], [3.124, 1.868, 10.354], [6.307, 9.459, 9.375], [2.236, 7.882, 12.464], [8.206, 0.493, 6.059], [6.148, 6.028, 7.506], [8.869, 3.476, 12.734], [6.993, 0.261, 7.154], [1.528, 5.307, 12.647], [1.549, 9.15, 11.745], [1.627, 2.932, 8.103], [8.802, 3.104, 6.582], [9.902, 9.173, 9.514], [5.395, 8.51, 7.087], [6.852, 3.969, 9.008], [7.272, 1.641, 10.012], [4.752, 6.533, 9.721], [9.749, 0.4, 6.573], [2.838, 5.842, 6.229], [2.362, 3.077, 9.521], [8.269, 5.872, 10.77], [6.773, 6.109, 11.369], [6.639, 9.308, 7.822], [1.596, 1.596, 5.883], [1.275, 3.788, 12.129], [2.412, 4.269, 5.943], [5.42, 8.322, 11.558], [5.616, 2.134, 7.82], [9.667, 7.594, 5.58], [8.064, 9.692, 5.064], [3.375, 5.799, 9.299], [0.899, 9.18, 8.824], [7.376, 5.182, 8.074], [8.31, 5.967, 9.147], [8.774, 4.526, 11.523], [3.523, 4.2, 9.474], [4.452, 7.792, 22.985], [4.122, 9.541, 24.796], [2.974, 11.292, 24.37], [6.931, 6.042, 24.749], [8.324, 6.184, 20.712], [9.376, 9.545, 24.793], [6.974, 11.295, 22.79], [1.938, 5.359, 16.764], [0.31, 2.542, 23.263], [3.482, 11.013, 19.602], [5.567, 6.041, 23.271], [3.68, 8.078, 19.909], [2.977, 4.291, 24.367], [1.679, 6.047, 24.746], [8.925, 8.276, 19.25], [6.98, 7.786, 22.788], [3.228, 3.674, 18.175], [1.743, 11.423, 20.55], [4.45, 4.292, 22.976], [4.448, 11.295, 22.985], [9.701, 7.795, 22.98], [1.678, 2.542, 24.736], [9.375, 6.047, 24.796], [7.351, 11.173, 20.768], [5.867, 2.442, 21.198], [8.23, 7.792, 24.373], [5.565, 2.544, 23.274], [9.373, 2.538, 24.791], [8.228, 4.293, 24.378], [4.163, 5.297, 15.621], [1.724, 4.296, 22.783], [4.7, 2.368, 19.546], [7.33, 4.29, 20.654], [6.98, 4.292, 22.791], [6.191, 7.777, 18.806], [9.7, 4.296, 22.987], [3.995, 9.865, 14.84], [1.742, 4.238, 20.731], [9.694, 11.292, 22.975], [6.934, 9.542, 24.741], [4.81, 9.587, 19.241], [1.724, 11.289, 22.782], [1.729, 7.792, 22.783], [1.83, 7.642, 20.543], [9.69, 6.263, 19.146], [4.119, 2.546, 24.795], [7.116, 7.46, 16.919], [2.977, 7.791, 24.371], [5.818, 6.264, 21.093], [9.644, 2.391, 18.986], [7.343, 7.958, 20.764], [0.916, 7.168, 18.914], [3.053, 2.708, 20.725], [6.022, 11.244, 19.277], [0.315, 6.046, 23.268], [8.336, 9.56, 21.312], [1.681, 9.544, 24.74], [0.53, 5.958, 21.116], [1.094, 9.52, 20.969], [8.228, 11.291, 24.372], [6.931, 2.546, 24.75], [4.751, 6.141, 19.361], [8.734, 6.418, 17.302], [4.121, 6.038, 24.79], [0.314, 9.546, 23.265], [5.563, 9.543, 23.271], [3.775, 6.846, 17.564], [9.031, 2.727, 16.996], [5.79, 9.452, 21.07], [0.837, 1.429, 18.922], [3.07, 5.676, 20.326], [8.326, 2.425, 20.584], [4.696, 9.932, 17.216], [2.682, 0.831, 14.206], [4.144, 6.087, 12.21], [6.155, 8.837, 15.506], [3.796, 2.294, 15.552], [5.695, 5.141, 15.92], [1.9, 3.962, 17.546], [5.197, 2.29, 16.087], [3.094, 6.378, 16.304], [1.274, 3.048, 16.521], [8.011, 9.241, 17.227], [8.76, 10.869, 18.994], [0.005, 9.564, 17.642], [8.858, 4.341, 19.217], [-0.038, 9.132, 12.037], [5.38, 2.39, 17.547], [6.598, 6.087, 15.177], [2.036, 10.492, 12.485], [0.457, 2.612, 21.112], [9.173, 9.52, 18.231], [5.204, 9.957, 15.794], [5.962, 3.607, 15.506], [10.48, 3.106, 12.849], [5.952, 5.502, 17.385], [5.66, 4.266, 19.528], [9.743, 4.172, 15.857], [0.844, 4.224, 18.699]]}, "run_times": ["melt and quench of 2 cells with the learned potential PET-MAD, 64 runs (171 atoms): 2,550 to 6,141 s each on 4 vCPUs (AMD EPYC, Intel Xeon).", "r²SCAN relaxation, 126 runs (171 atoms): 370 to 3,231 s each on 16 vCPUs (AMD EPYC, Intel Xeon).", "HSE06 single point, 4 runs (171 atoms): 713 to 1,000 s each on 16 vCPUs (AMD EPYC)."]}